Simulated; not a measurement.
{"series": "Adatoms on one layer of pseudomorphic Co on Cu(100)", "what_changes": "the adatom", "about": "These values are gathered from the members' own records, and the series may have further members that aren't given here. A pair of members is compared in the methods that have both. The methods disagree on it if two put it in opposite orders, each by more than any stated margin, and it's otherwise too close to tell if one is within that margin. Signs are counted likewise. A percentage is null where the mean size is within the margin. Agreement between methods doesn't show that they're right.", "quantities": [{"quantity": "barrier for hopping, in the easiest direction, in eV", "methods_and_checks": ["Plane-wave PAW in the DFT code. Sites and paths were searched on a learned potential that was corrected to each member's first method, and were converged in every semilocal one, while any hybrid's values are single points. A barrier for hopping is the highest saddle on the lowest route that was found from the adatom's lowest site to a copy of it, less that site's energy. On flat faces, mostly of metals, r²SCAN+rVV10's barriers have a median error of 26% against 87 measurements, which misses our mark of 20%. No strained, capped, alloyed or partly covered metal was among them."], "members": [{"member": "Co", "PBEsol": 0.841, "r²SCAN+rVV10": 0.716, "RPBE": 0.698}, {"member": "Cu", "note": "Its own record lists a doubt.", "PBEsol": 0.608, "r²SCAN+rVV10": 0.616, "RPBE": 0.497}, {"member": "Mo", "note": "Its own record lists a doubt, and the adatom is only metastable on the surface.", "PBEsol": 0.893, "r²SCAN+rVV10": 0.539, "RPBE": 0.688}, {"member": "Ru", "note": "Its own record lists a doubt, and the adatom is only metastable on the surface. A rearranged structure has an adsorption energy of -7.00 eV in PBEsol.", "PBEsol": 0.902, "r²SCAN+rVV10": 0.737, "RPBE": 0.715}], "agreement": {"margin": 0.02, "all methods": {"on_each_member's_sign": {"agree": 4, "disagree": 0}, "on_each_pair's_order": {"agree": 2, "disagree": 2, "too_close_to_tell": 2}}, "r²SCAN+rVV10 against PBEsol": {"on_each_member's_sign": {"agree": 4, "disagree": 0}, "on_each_pair's_order": {"agree": 3, "disagree": 2, "too_close_to_tell": 1}, "mean_difference": -0.159, "mean_absolute_difference_as_percent_of_the_mean_size": 20.1, "mean_absolute_difference_in_changes_between_members_as_percent_of_their_mean_size": 120.6}, "RPBE against PBEsol": {"on_each_member's_sign": {"agree": 4, "disagree": 0}, "on_each_pair's_order": {"agree": 3, "disagree": 0, "too_close_to_tell": 3}, "mean_difference": -0.162, "mean_absolute_difference_as_percent_of_the_mean_size": 19.9, "mean_absolute_difference_in_changes_between_members_as_percent_of_their_mean_size": 34.9}}}, {"quantity": "barrier for exchange with a surface atom, in eV", "methods_and_checks": ["Plane-wave PAW in the DFT code. Sites and paths were searched on a learned potential that was corrected to each member's first method, and were converged in every semilocal one, while any hybrid's values are single points. In an exchange the adatom takes a surface atom's place, and that atom becomes the adatom. On flat faces, mostly of metals, r²SCAN+rVV10's barriers have a median error of 26% against 87 measurements, which misses our mark of 20%. No strained, capped, alloyed or partly covered metal was among them."], "members": [{"member": "Co", "PBEsol": 0.477, "r²SCAN+rVV10": 1.038, "RPBE": 0.49}, {"member": "Cu", "note": "Its own record lists a doubt.", "PBEsol": 0.359, "r²SCAN+rVV10": 0.849, "RPBE": 0.336}, {"member": "Mo", "note": "Its own record lists a doubt, and the adatom is only metastable on the surface.", "PBEsol": 0.495, "r²SCAN+rVV10": 0.902, "RPBE": 0.389}, {"member": "Ru", "note": "Its own record lists a doubt, and the adatom is only metastable on the surface. A rearranged structure has an adsorption energy of -7.00 eV in PBEsol.", "PBEsol": 0.348, "r²SCAN+rVV10": 1.17, "RPBE": 0.448}], "agreement": {"margin": 0.02, "all methods": {"on_each_member's_sign": {"agree": 4, "disagree": 0}, "on_each_pair's_order": {"agree": 2, "disagree": 2, "too_close_to_tell": 2}}, "r²SCAN+rVV10 against PBEsol": {"on_each_member's_sign": {"agree": 4, "disagree": 0}, "on_each_pair's_order": {"agree": 2, "disagree": 2, "too_close_to_tell": 2}, "mean_difference": 0.57, "mean_absolute_difference_as_percent_of_the_mean_size": 135.8, "mean_absolute_difference_in_changes_between_members_as_percent_of_their_mean_size": 235.4}, "RPBE against PBEsol": {"on_each_member's_sign": {"agree": 4, "disagree": 0}, "on_each_pair's_order": {"agree": 3, "disagree": 1, "too_close_to_tell": 2}, "mean_difference": -0.004, "mean_absolute_difference_as_percent_of_the_mean_size": 14.4, "mean_absolute_difference_in_changes_between_members_as_percent_of_their_mean_size": 117.0}}}, {"quantity": "adsorption energy, in eV", "methods_and_checks": ["Plane-wave PAW in the DFT code. Sites and paths were searched on a learned potential that was corrected to each member's first method, and were converged in every semilocal one, while any hybrid's values are single points. An adsorption energy is from the clean slab and the free atom, and is negative where the atom binds. Against 26 measured adsorption energies of metal atoms, nearly all on metals, r²SCAN+rVV10's median error is 26% (0.53 eV; always guessing the measured median gives 15%), and it binds too strongly in 21. That misses our mark of 10%."], "members": [{"member": "Co", "PBEsol": -5.472, "r²SCAN+rVV10": -4.282, "RPBE": -4.093}, {"member": "Cu", "note": "Its own record lists a doubt.", "PBEsol": -3.852, "r²SCAN+rVV10": -3.657, "RPBE": -2.938}, {"member": "Mo", "note": "Its own record lists a doubt, and the adatom is only metastable on the surface.", "PBEsol": -6.04, "r²SCAN+rVV10": -3.656, "RPBE": -4.261}, {"member": "Ru", "note": "Its own record lists a doubt, and the adatom is only metastable on the surface. A rearranged structure has an adsorption energy of -7.00 eV in PBEsol.", "PBEsol": -6.613, "r²SCAN+rVV10": -5.493, "RPBE": -5.092}], "agreement": {"margin": 0.02, "all methods": {"on_each_member's_sign": {"agree": 4, "disagree": 0}, "on_each_pair's_order": {"agree": 4, "disagree": 1, "too_close_to_tell": 1}}, "r²SCAN+rVV10 against PBEsol": {"on_each_member's_sign": {"agree": 4, "disagree": 0}, "on_each_pair's_order": {"agree": 4, "disagree": 1, "too_close_to_tell": 1}, "mean_difference": 1.22, "mean_absolute_difference_as_percent_of_the_mean_size": 22.2, "mean_absolute_difference_in_changes_between_members_as_percent_of_their_mean_size": 75.0}, "RPBE against PBEsol": {"on_each_member's_sign": {"agree": 4, "disagree": 0}, "on_each_pair's_order": {"agree": 6, "disagree": 0}, "mean_difference": 1.4, "mean_absolute_difference_as_percent_of_the_mean_size": 25.4, "mean_absolute_difference_in_changes_between_members_as_percent_of_their_mean_size": 30.9}}}]}